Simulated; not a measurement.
{"step": "Si2H6* → 2 SiH3*", "face": "HfSi(210)", "about": "Part of a network of reactions for the thermal atomic layer deposition of HfSi on itself. The slab was cut from the crystal at rev-vdW-DF2's lattice (a = 6.878, b = 3.778, c = 5.234 Å), and is 6.0 Å thick, with its lowest 42% of atoms held and Si outermost. In rev-vdW-DF2 it had the lowest surface energy of 39 endings of 9 low-index faces that aren't polar, each in its smallest cell, at chemical potentials midway between those of the film's equilibria with its two neighbouring solids. In rev-vdW-DF2's tests of this slab with Cl, CO and an adatom, a finer k-mesh than the energies' moved an energy of adsorption by up to 0.004 eV (0.2%), a wider cell (where the site was the same) by 0.009 eV (0.5%), and more held layers by 0.07 eV (4.1%), where the percentages are of those energies' mean size.", "method": "Plane-wave PAW DFT in our DFT code. rev-vdW-DF2 made the structures and vibrations, from starts that learned potentials proposed, and r²SCAN+rVV10, optB88-vdW and RPBE are single points on those structures. optB88-vdW is close kin to rev-vdW-DF2, so their agreement shows little, and RPBE has no dispersion, so it binds large fragments too weakly. A star marks what is adsorbed. Each fragment is alone in its cell on a clean face, where a film that grows is crowded and rough. Energies are electronic, with no zero-point energy unless they say so. The slab is Hf24Si24, with its lowest 20 atoms held, in a cell of 1.07 nm² by 22.5 Å, with a dipole correction. Its k-mesh is 2×2 shifted for structures and 3×3 for energies, which are extrapolated from a Gaussian smearing of 0.2 eV. Each energy had a search for lower electronic states. rev-vdW-DF2's also tested for a magnet, and the other methods have spin only where it found one. Wavenumbers are with the slab held still, so by the reduced mass the stretch of a bond to one of its atoms is too low, by up to about half where that atom is much the lighter. Reactants and products are each at their lowest found, and apart, from runs that aren't among those timed here. For a metal complex that any cycle doses, a whole silane, H2, O2, O3 and N2O, that is only among the forms in which it lands from the gas. Free molecules and solids were relaxed in rev-vdW-DF2 too, in cells and meshes of their own, and each method has one cutoff for them and the slab. Atoms count as bonded within 1.22 times the sum of their covalent radii plus 0.1 Å, and hollows of different stacking aren't told apart.", "search": "The learned potential PET-MAD began 18 scans and 40 guesses with the bonds half made, and refined the lowest, which it also tried at 24 other places. Another learned potential climbed from 32 copies of the lowest tops. DFT tried 2 of the lowest paths, and a lower one may exist. Moves between sites and conformers are taken to be faster than the step. One calculator jumped between all these structures, which is the likely cause of any warning on its trajectory's energy.", "known_errors": ["Against 15 barriers of small molecules on Ru, Rh, Ir and NiAl, derived from measurements (three are those of functionals that match molecular beams, one of them RPBE), the mean absolute error was 0.41 eV (46% of the mean size) in rev-vdW-DF2, 0.50 (55%) in r²SCAN+rVV10, 0.35 (39%) in optB88-vdW and 0.16 (18%) in RPBE. On average rev-vdW-DF2 put the 7 from the gas 0.56 eV (77%) too low, the 5 splittings on the surface 0.29 eV (31%) too low and the 3 recombinations 0.28 eV (22%) too high. In rev-vdW-DF2, 29 differences between them of over 0.2 eV (0.87 on average) were 58% off, and 86% had the right sign. So rev-vdW-DF2 missed our pass mark (0.2 eV and 25%, with differences under 50% off and 85% right in sign). RPBE met it. Trends between faces are barely tested. No measured case had a halogen, a precursor or a large ligand, or was on Mo or a silicide.", "A random 162 steps were searched again on PET-MAD alone, about three times as hard and from another seed. In rev-vdW-DF2 its top was over 0.1 eV lower (about 14% of a typical barrier) in 24, and that much higher in 11. Only 10 of the lower ones were converged saddles that lead to the products, and those were at most 0.5 eV lower.", "As a test of the program alone, VASP made r²SCAN+rVV10 single points on the same structures for 1099 steps of smaller fragments without spin. Its barriers differed from our DFT code's by a mean 0.004 eV (0.6% of their mean size), and by at most 0.03."], "outcome": "The top is a saddle that was converged on DFT's forces, with a negative curvature along its mode. DFT relaxations from its two sides gave the structures before and after it. Those could stop at 0.05 eV/Å, so either may be a shelf and no true minimum.", "top_above_the_reactants_eV": {"rev-vdW-DF2": 0.61, "r²SCAN+rVV10": 0.66, "optB88-vdW": 0.57, "RPBE": 0.6, "range": "0.09 eV, 15% of their mean size (0.09 eV without RPBE)"}, "top_above_the_free_molecule_eV": {"rev-vdW-DF2": -1.45, "r²SCAN+rVV10": -1.51, "optB88-vdW": -1.34, "RPBE": -0.41, "range": "1.10 eV, 93% of their mean size (0.17 eV without RPBE)", "signs": "agree"}, "rates": {"about": "By transition-state theory, at kT/h over the highest in free energy of the top and the two sides, with no tunnelling, diffusion or count of equivalent paths. Where two fragments meet, a constant is per site, and is to be multiplied by both coverages. The adsorbate's atoms vibrate harmonically on a rigid slab, with imaginary modes and those under 50 cm⁻¹ raised to that, which understates the entropy of what is loosely bound.", "°C": [200, 300, 400], "forward": {"rev-vdW-DF2_zero_point_change_to_the_top_eV": -0.02, "rev-vdW-DF2_prefactor_over_the_top_at_300_°C_per_s": "9.2e+12", "log10_rate_constant_per_s": {"rev-vdW-DF2": [6.7, 7.8, 8.6], "r²SCAN+rVV10": [6.1, 7.4, 8.2], "optB88-vdW": [7.1, 8.1, 8.9], "RPBE": [6.8, 7.9, 8.7], "range": [1.0, 0.7, 0.7], "range_without_RPBE": [1.0, 0.7, 0.7]}}, "backward": {"rev-vdW-DF2_zero_point_change_to_the_top_eV": 0.02, "rev-vdW-DF2_prefactor_over_the_top_at_300_°C_per_s": "1.9e+13", "log10_rate_constant_per_s": {"rev-vdW-DF2": [5.8, 7.2, 8.1], "r²SCAN+rVV10": [4.7, 6.2, 7.3], "optB88-vdW": [6.9, 8.1, 8.9], "RPBE": [6.9, 8.0, 8.8], "range": [2.2, 1.9, 1.6], "range_without_RPBE": [2.2, 1.9, 1.6]}}, "from_the_gas": {"about": "Of an ideal gas that is trapped at every collision, and then either leaves or takes this step, on 15 sites a nm².", "collisions_per_site_and_s_at_10_Pa": [10000.0, 9300.0, 8600.0], "log10_chance_per_collision": {"rev-vdW-DF2": [0.0, 0.0, 0.0], "r²SCAN+rVV10": [0.0, 0.0, 0.0], "optB88-vdW": [0.0, 0.0, 0.0], "RPBE": [-0.9, -1.5, -1.9], "range": [0.9, 1.5, 1.9], "range_without_RPBE": [0.0, 0.0, 0.0]}}}, "in_rev-vdW-DF2": {"apart": {"Si2H6*": "Si to 2 Hf (×2); H to 1 Hf (×2)", "SiH3*": "Si to 2 Hf and 1 Si; H to 1 Hf (×2)"}, "along_the_path": {"before": {"eV_against_the_top_on_the_structures_mesh": -0.6, "parting_Si1–Si5_Å": 2.73, "bonded": "Si to 2 Hf (×2); H to 1 Hf (×2)"}, "top": {"eV_against_the_top_on_the_structures_mesh": 0.0, "parting_Si1–Si5_Å": 3.43, "bonded": "Si to 1 Hf and 1 Si; H to 1 Hf (×2); Si to 2 Hf"}, "after": {"eV_against_the_top_on_the_structures_mesh": -0.19, "parting_Si1–Si5_Å": 4.0, "bonded": "Si to 1 Hf and 1 Si; H to 1 Hf (×2); Si to 2 Hf"}}, "at_the_top": {"bonds_to_the_slab_Å": {"Si1–Si(s)": [2.44], "Si1–Hf(s)": [2.81], "H3–Hf(s)": [2.06], "Si5–Hf(s)": [2.81, 2.85], "H8–Hf(s)": [2.04]}, "own_bonds_Å": {"Si1–H2": 1.49, "Si1–H3": 1.58, "Si1–H4": 1.5, "Si5–H6": 1.51, "Si5–H7": 1.5, "Si5–H8": 1.59}, "bader_charge_e": -0.73, "bader_charges_e": {"Si1": 1.69, "H2": -0.63, "H3": -0.66, "H4": -0.62, "Si5": 1.47, "H6": -0.65, "H7": -0.65, "H8": -0.67}, "work_function_eV": {"clean": 4.4, "with_it": 4.54}, "d_band_centre_of_the_bonded_atoms_when_clean_eV": 1.4, "largest_move_of_a_slab_atom_Å": 0.13, "wavenumbers_cm-1": "124i 79 145 164 237 251 262 365 437 461 593 604 743 789 902 929 1189 1220 1637 1676 2039 2088 2109 2145", "structure_Å": "Si1 0.00 0.00 1.87; H2 0.26 -1.19 2.73; H3 1.45 0.57 1.63; H4 -0.57 1.04 2.79; Si5 -1.25 -3.19 1.69; H6 -2.49 -2.76 2.45; H7 -0.17 -3.31 2.73; H8 -1.62 -4.74 1.61; Hf(s) 1.49 0.62 -0.43; Si(s) -1.37 0.56 -0.06; Hf(s) -0.68 -2.01 -0.79; Hf(s) -1.30 -5.17 -0.37"}}, "run_times": ["a search for a fragment's poses with the learned potential PET-MAD (56 atoms): 236 s on 16 vCPUs (AMD EPYC).", "a search for a step's saddles with the learned potential PET-MAD (56 atoms): 572 s on 16 vCPUs (AMD EPYC).", "rev-vdW-DF2 search for a saddle and its ends in our DFT code, with the learned potential PET-MAD choosing the steps (56 atoms): 403 s on 16 vCPUs (Intel Xeon).", "rev-vdW-DF2 relaxation of a slab in our DFT code (48 atoms): 69 s on 16 vCPUs (Intel Xeon).", "rev-vdW-DF2 single point on a slab in our DFT code, with a search for lower electronic states, 3 runs (48 to 56 atoms): 25 to 491 s each on 16 vCPUs (Intel Xeon).", "r²SCAN+rVV10 single point on a slab in our DFT code, with a search for lower electronic states, 2 runs (48 to 56 atoms): 90 to 359 s each on 16 vCPUs (AMD EPYC, Intel Xeon).", "optB88-vdW single point on a slab in our DFT code, with a search for lower electronic states, 2 runs (48 to 56 atoms): 42 to 50 s each on 16 vCPUs (AMD EPYC, Intel Xeon).", "RPBE single point on a slab in our DFT code, with a search for lower electronic states, 2 runs (48 to 56 atoms): 24 to 45 s each on 16 vCPUs (AMD EPYC, Intel Xeon).", "searches for saddles and their ends with a learned potential, and not DFT (56 atoms): 11 s on one shared H100.", "rev-vdW-DF2 force constants of an adsorbate by finite differences in our DFT code, 2 runs (56 atoms): 228 to 251 s each on 16 vCPUs (AMD EPYC)."]}